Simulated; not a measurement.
{"material": "amorphous SiO₂/largely crystalline HfO₂ with an oxide layer of 75% Sn and 25% Nd", "family": "dipole layers between amorphous silica and largely crystalline hafnia", "design": {"dopant": "Sn", "codopant": "Nd", "share": 25}, "added_cations_1e14_per_cm2": {"Nd": 1.81, "Sn": 5.44}, "method": "Learned potentials made this structure. NEP89 quenched the two films, and PET-MAD relaxed them, and then, with every mass set to 25 u, melted the middle of the stack at 5000 K, held it at 3200 K for 4.5 ps, cooled it to 1400 K in 9 ps and then to 100 K, and relaxed it. r²SCAN in our DFT code at 500 eV (PAW, Γ point, dipole correction) then relaxed it for up to 12 steps, towards 0.12 eV/Å. Atoms tagged 0 stayed where the potentials put them, and those tagged 2 moved as one body. The undoped stacks' and crystalline oxides' values were calculated beforehand in our DFT code, with the same PAW files. A threshold shift is the vacuum step of a blank, which is the same stack with a layer of HfO₂, less this stack's. The learned potential is poor for open 4f shells, so it melted La in place of Nd, and only the DFT relaxation tells the two apart. There Nd is trivalent, with its 4f electrons held in the core, so their levels are left out of the gap.", "check_against_measurements": "This method missed its check: for six elements, differences between mean shifts were 0.32 V off, where 0.25 was allowed and predicting no change gives 0.44. That supports a large change's direction, and not its size. The other quantities are unchecked. No measured shift was compared for Nd. No measured shift was compared for Sn.", "limits": "There is no silicon channel, gate metal or fixed charge, and the layer was put at the interface by hand. The potentials have no explicit long-range electrostatics. PET-MAD's energies favour large dipoles more than r²SCAN's do, so it probably exaggerates differences between layers. The slab's free faces can set its gap. The melt's height is fixed by an assumed volume for each oxide, which the added thickness mostly repeats.", "note": "This is one small glass. Its step scatters from glass to glass by 0.6 to 1.2 V, depending on the layer, so only the mean of many is a prediction. A state's shares are as our DFT code divides it among the atoms, and another division would give other shares.", "caution": "Some of these results are doubtful; see the notes after them.", "zero_of_the_shifts": "The blank only adds HfO₂ to HfO₂, which should shift nothing, yet its vacuum step lies 0.26 ± 0.05 V from that of the stack with no layer, for an unknown cause. So the zero of these shifts is unsure by about that much, and those from the blank were mostly more negative than the measured ones. This layer's mean shift is negative from the blank and positive from the stack with no layer, so the calculation doesn't show which way it moves a threshold.", "threshold_shift_of_all_cells_V": {"mean": -0.174, "standard_error": 0.07, "cells": 122, "mean_from_the_stack_with_no_layer": 0.072}, "r2SCAN": {"vacuum_step_hafnia_less_silica_eV": -1.773, "slab_gap_eV": 3.256, "highest_filled_state_shares": {"O": 0.95, "Si": 0.0, "Hf": 0.04, "Sn": 0.0, "Nd": 0.0}, "lowest_empty_state_shares": {"O": 0.61, "Si": 0.02, "Hf": 0.05, "Sn": 0.3, "Nd": 0.02}, "threshold_shift_V": 0.671, "largest_force_left_eV_per_angstrom": 0.074, "dopants": {"Nd": {"effective_coordination_number": 5.09, "oxygen_bond_angstrom": 2.379, "share_of_its_oxygens_on_Si": 0.09, "share_of_its_oxygens_on_Hf": 0.82}, "Sn": {"effective_coordination_number": 4.82, "oxygen_bond_angstrom": 2.012, "share_of_its_oxygens_on_Si": 0.24, "share_of_its_oxygens_on_Hf": 0.64}}, "Si_O_Si_bridges": 44, "oxygens_on_one_Si": 8, "O_O_bonds": 0}, "structure_from_the_learned_potentials": {"cell_angstrom": [10.5, 10.5, 29.0], "elements": "O Si O Si O O Si Si O Si O Si O O O O Si O O O O Si Si O O O Si O O O O O Si O O O O Si O O O O Si O O Si Si Si O O O Si O O Si O O O O O O Si Si O O O O O Si Si Si Si O O O O O Hf O Hf O Hf O O O O Hf O O O Hf O O O Hf Hf O O O O O Hf O O O Hf O O O O O Hf Hf Hf Hf Hf Hf O O Hf O O O O Hf Hf O Hf O O Hf O Hf O O O O Hf Hf Hf O O O O O O O O Sn O O O Sn O Sn O O O Nd O O Sn O O Nd Sn Sn", "tags": "11000111100000111010100001100110101010001001010000001100100111111111110012121112111122121221121111122122122212211212212221221212222211112212121111111111111111111111111", "positions_angstrom": [[0.059, 7.45, 11.905], [6.45, 2.187, 10.922], [5.775, 4.204, 5.385], [0.482, 7.724, 6.029], [7.397, 4.171, 7.395], [2.916, 3.468, 9.732], [5.572, 9.1, 10.962], [0.496, 8.992, 11.746], [6.555, 3.389, 12.0], [7.151, 4.893, 5.949], [1.87, 5.605, 8.264], [2.647, 4.184, 8.274], [4.549, 8.046, 6.287], [10.038, 4.964, 7.26], [6.921, 2.619, 9.455], [6.74, 5.293, 10.38], [6.452, 6.667, 9.612], [0.224, 9.252, 5.484], [7.801, 7.543, 9.321], [6.677, 8.81, 7.4], [3.089, 1.979, 14.786], [1.114, 0.074, 5.937], [10.056, 5.0, 5.629], [2.691, 8.866, 8.19], [0.391, 0.531, 7.305], [9.835, 5.016, 12.278], [3.27, 2.121, 10.584], [0.072, 7.45, 7.604], [1.223, 1.496, 5.156], [10.36, 5.838, 9.83], [9.616, 9.843, 11.579], [8.544, 4.627, 5.125], [2.721, 9.705, 9.647], [0.797, 4.043, 5.149], [2.642, 2.395, 12.115], [3.434, 2.932, 5.44], [6.605, 9.809, 9.848], [5.918, 7.465, 6.918], [4.088, 4.281, 7.539], [10.306, 6.548, 5.147], [3.457, 7.028, 13.282], [8.363, 1.619, 7.49], [0.286, 5.98, 8.285], [7.377, 8.175, 15.215], [2.669, 10.062, 5.99], [6.116, 4.962, 11.861], [9.507, 0.617, 8.113], [7.537, 9.067, 8.745], [5.611, 6.534, 8.21], [2.092, 7.518, 5.977], [8.942, 9.605, 8.217], [4.738, 3.371, 6.343], [10.08, 1.864, 12.008], [9.697, 1.128, 9.63], [7.131, 2.637, 7.88], [1.788, 3.089, 7.402], [6.636, 5.776, 13.116], [5.706, 2.26, 7.113], [6.842, 6.506, 5.981], [4.478, 5.053, 11.736], [4.05, 9.449, 10.523], [9.189, 0.843, 11.138], [3.218, 5.625, 12.554], [5.6, 7.505, 10.696], [1.872, 5.565, 11.644], [1.406, 9.145, 10.412], [6.006, 9.434, 12.459], [2.63, 0.861, 9.747], [2.452, 2.911, 13.642], [0.298, 5.947, 11.388], [1.808, 2.898, 5.765], [3.081, 8.616, 6.624], [2.037, 0.135, 20.162], [1.995, 9.046, 23.872], [8.851, 5.572, 20.27], [5.495, 9.044, 23.867], [5.526, 0.524, 19.867], [0.188, 6.866, 19.671], [9.24, 2.707, 19.703], [3.746, 2.647, 23.434], [1.949, 2.714, 20.187], [3.548, 1.54, 19.759], [6.87, 3.349, 19.149], [9.155, 3.813, 16.759], [3.748, 4.116, 22.043], [7.247, 4.115, 22.052], [3.607, 0.422, 15.964], [2.004, 6.603, 23.816], [1.927, 7.989, 19.936], [0.245, 4.119, 22.055], [7.244, 2.642, 23.438], [3.021, 4.484, 13.81], [4.006, 3.13, 18.608], [8.994, 6.602, 23.823], [3.714, 6.906, 19.739], [8.739, 4.349, 18.681], [5.41, 5.559, 19.989], [0.192, 5.136, 18.556], [3.731, 8.283, 18.115], [1.999, 3.795, 23.863], [7.249, 1.39, 21.852], [7.507, 1.497, 19.653], [3.753, 6.644, 21.857], [0.237, 1.393, 21.857], [8.169, 3.563, 14.404], [5.498, 5.233, 22.34], [0.243, 9.365, 22.058], [7.248, 6.643, 21.861], [6.984, 8.495, 18.171], [3.744, 9.364, 22.051], [8.993, 3.794, 23.871], [6.226, 9.565, 14.463], [2.023, 4.14, 18.714], [3.746, 7.895, 23.444], [1.852, 9.26, 18.307], [0.245, 7.898, 23.451], [8.995, 5.234, 22.347], [3.461, 5.595, 18.063], [5.496, 1.35, 23.804], [7.245, 7.895, 23.448], [3.744, 1.389, 21.852], [9.006, 0.249, 20.24], [7.247, 9.362, 22.053], [5.496, 6.6, 23.817], [0.284, 1.36, 19.708], [0.244, 2.646, 23.441], [9.001, 7.966, 19.593], [5.496, 10.478, 22.334], [0.247, 6.645, 21.866], [8.993, 9.046, 23.875], [1.994, 10.482, 22.34], [5.492, 3.792, 23.864], [7.182, 7.075, 19.714], [6.37, 3.417, 16.522], [0.258, 10.493, 18.243], [1.935, 4.12, 16.512], [1.993, 1.354, 23.808], [8.993, 10.482, 22.341], [5.503, 4.46, 18.064], [1.998, 5.235, 22.341], [2.074, 9.68, 16.081], [8.991, 1.351, 23.814], [7.27, 5.749, 18.06], [2.106, 5.485, 20.255], [1.845, 6.965, 15.488], [4.098, 9.606, 14.448], [4.864, 1.794, 10.825], [5.388, 8.152, 20.082], [9.549, 3.302, 13.124], [9.67, 1.396, 15.618], [5.053, 5.538, 16.088], [0.451, 7.888, 17.866], [7.774, 2.118, 15.962], [7.037, 0.8, 14.673], [0.349, 2.868, 16.194], [1.31, 9.415, 13.085], [7.742, 0.954, 17.741], [3.417, 0.43, 18.029], [8.992, 9.249, 17.39], [5.415, 10.202, 16.512], [0.952, 2.444, 18.018], [5.31, 9.484, 18.424], [0.85, 3.114, 14.123], [7.615, 1.152, 11.42], [7.211, 5.748, 15.237], [2.452, 8.46, 14.354], [3.124, 5.598, 15.936]]}, "structure_after_r2SCAN": {"cell_angstrom": [10.5, 10.5, 29.0], "elements": "O Si O Si O O Si Si O Si O Si O O O O Si O O O O Si Si O O O Si O O O O O Si O O O O Si O O O O Si O O Si Si Si O O O Si O O Si O O O O O O Si Si O O O O O Si Si Si Si O O O O O Hf O Hf O Hf O O O O Hf O O O Hf O O O Hf Hf O O O O O Hf O O O Hf O O O O O Hf Hf Hf Hf Hf Hf O O Hf O O O O Hf Hf O Hf O O Hf O Hf O O O O Hf Hf Hf O O O O O O O O Sn O O O Sn O Sn O O O Nd O O Sn O O Nd Sn Sn", "tags": "11000111100000111010100001100110101010001001010000001100100111111111110012121112111122121221121111122122122212211212212221221212222211112212121111111111111111111111111", "positions_angstrom": [[-0.078, 7.38, 11.887], [6.37, 2.194, 10.883], [5.775, 4.204, 5.385], [0.482, 7.724, 6.029], [7.397, 4.171, 7.395], [2.906, 3.434, 9.698], [5.537, 9.121, 10.903], [0.336, 8.924, 11.641], [6.258, 3.397, 11.949], [7.151, 4.893, 5.949], [1.87, 5.605, 8.264], [2.647, 4.184, 8.274], [4.549, 8.046, 6.287], [10.038, 4.964, 7.26], [6.909, 2.65, 9.449], [6.741, 5.306, 10.371], [6.46, 6.675, 9.6], [0.224, 9.252, 5.484], [7.807, 7.55, 9.32], [6.677, 8.81, 7.4], [3.095, 2.152, 14.688], [1.114, 0.074, 5.937], [10.056, 5.0, 5.629], [2.691, 8.866, 8.19], [0.391, 0.531, 7.305], [9.69, 4.865, 12.18], [3.244, 2.077, 10.52], [0.072, 7.45, 7.604], [1.223, 1.496, 5.156], [10.272, 5.816, 9.788], [9.457, 9.762, 11.413], [8.544, 4.627, 5.125], [2.659, 9.668, 9.648], [0.797, 4.043, 5.149], [2.688, 2.425, 12.05], [3.434, 2.932, 5.44], [6.587, 9.839, 9.813], [5.918, 7.465, 6.918], [4.088, 4.281, 7.539], [10.306, 6.548, 5.147], [3.315, 7.181, 12.958], [8.363, 1.619, 7.49], [0.286, 5.98, 8.285], [7.427, 8.267, 15.152], [2.669, 10.062, 5.99], [5.95, 4.987, 11.768], [9.507, 0.617, 8.113], [7.537, 9.067, 8.745], [5.611, 6.534, 8.21], [2.092, 7.518, 5.977], [8.942, 9.605, 8.217], [4.738, 3.371, 6.343], [10.098, 1.724, 12.03], [9.679, 1.161, 9.617], [7.131, 2.637, 7.88], [1.788, 3.089, 7.402], [6.342, 5.84, 13.043], [5.706, 2.26, 7.113], [6.842, 6.506, 5.981], [4.34, 5.163, 11.459], [3.993, 9.436, 10.525], [9.141, 0.824, 11.101], [3.126, 5.72, 12.341], [5.594, 7.534, 10.651], [1.717, 5.491, 11.585], [1.337, 9.051, 10.368], [6.005, 9.468, 12.384], [2.53, 0.818, 9.75], [2.484, 3.062, 13.51], [0.138, 5.865, 11.363], [1.808, 2.898, 5.765], [3.081, 8.616, 6.624], [1.899, 0.252, 19.858], [1.869, 9.179, 23.578], [8.738, 5.698, 19.982], [5.369, 9.177, 23.574], [5.417, 0.649, 19.592], [0.071, 6.968, 19.375], [9.132, 2.818, 19.406], [3.62, 2.78, 23.14], [1.819, 2.821, 19.904], [3.418, 1.654, 19.482], [6.766, 3.466, 18.886], [9.062, 3.99, 16.47], [3.622, 4.249, 21.749], [7.121, 4.248, 21.758], [3.536, 0.507, 15.72], [1.878, 6.736, 23.522], [1.791, 8.108, 19.624], [0.119, 4.252, 21.762], [7.119, 2.775, 23.145], [3.108, 4.624, 13.668], [3.906, 3.245, 18.363], [8.869, 6.735, 23.53], [3.577, 7.037, 19.462], [8.625, 4.466, 18.412], [5.31, 5.688, 19.726], [0.085, 5.23, 18.287], [3.607, 8.377, 17.812], [1.873, 3.928, 23.57], [7.123, 1.523, 21.558], [7.399, 1.611, 19.344], [3.628, 6.778, 21.564], [0.112, 1.526, 21.564], [7.93, 3.683, 14.127], [5.372, 5.367, 22.046], [0.117, 9.498, 21.764], [7.122, 6.776, 21.567], [6.861, 8.677, 18.009], [3.618, 9.497, 21.757], [8.867, 3.927, 23.578], [6.215, 9.607, 14.36], [1.929, 4.255, 18.462], [3.621, 8.029, 23.151], [1.701, 9.361, 17.979], [0.119, 8.031, 23.158], [8.869, 5.368, 22.054], [3.376, 5.705, 17.822], [5.37, 1.484, 23.51], [7.119, 8.028, 23.154], [3.618, 1.523, 21.558], [8.883, 0.362, 19.939], [7.121, 9.495, 21.76], [5.371, 6.733, 23.524], [0.154, 1.454, 19.403], [0.118, 2.78, 23.148], [8.892, 8.076, 19.299], [5.37, 10.611, 22.041], [0.121, 6.778, 21.572], [8.867, 9.179, 23.582], [1.868, 10.615, 22.047], [5.367, 3.926, 23.571], [7.056, 7.196, 19.451], [6.262, 3.565, 16.278], [0.118, 10.602, 17.916], [1.872, 4.306, 16.299], [1.868, 1.488, 23.515], [8.868, 10.615, 22.048], [5.394, 4.592, 17.828], [1.872, 5.368, 22.048], [1.979, 9.793, 15.818], [8.865, 1.485, 23.521], [7.174, 5.881, 17.79], [1.984, 5.615, 19.973], [1.834, 7.081, 15.266], [4.049, 9.674, 14.248], [4.829, 1.68, 10.691], [5.229, 8.273, 19.827], [9.493, 3.149, 13.129], [9.603, 1.81, 15.021], [5.026, 5.752, 15.928], [0.304, 7.979, 17.551], [7.657, 2.276, 15.676], [7.025, 0.841, 14.474], [0.297, 3.095, 15.943], [1.081, 9.455, 12.982], [7.759, 1.115, 17.415], [3.331, 0.513, 17.771], [8.85, 9.289, 17.169], [5.353, 10.308, 16.293], [0.871, 2.535, 17.716], [5.152, 9.598, 18.186], [0.905, 3.344, 13.928], [7.594, 1.243, 11.426], [7.158, 5.783, 15.058], [2.384, 8.566, 14.108], [3.11, 5.722, 15.696]]}, "notes_on_the_results": {"known_limit": "Where our DFT code holds a lanthanide's 4f shell in the core, it uses pslibrary's PAW files with an added f projector. That projector was set by agreement with VASP, so a repeat in VASP isn't wholly independent. "}, "run_times": ["melt and quench of 2 cells with the learned potential PET-MAD, 64 runs (167 atoms): 2,183 to 5,127 s each on 4 vCPUs (AMD EPYC, Intel Xeon).", "r²SCAN relaxation in our DFT code, 128 runs (167 atoms): 126 to 1,354 s each on 16 vCPUs (AMD EPYC, Intel Xeon).", "HSE06 single point in our DFT code, 3 runs (167 atoms): 932 to 1,155 s each on 16 vCPUs (Intel Xeon)."]}